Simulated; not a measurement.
{"property": "hyperfine couplings of a paramagnetic defect, as ESR and ENDOR would see them", "host": "silicon", "formula": "Si", "defect": "Au on a site of Si next to an interstitial H", "symbol": "Au_Si–H_i", "charge": 1, "spin_S": "1/2", "method": "Every coupling is calculated by DFT, and not measured, in the plane-wave PAW program VASP 6.6.1 (a patched build), with the tensors as in Szász, Hornos, Marsman and Gali (Phys. Rev. B 88, 075202). Each is under its method's name: the screened hybrid HSE06; DD-PBE0, an unscreened hybrid with a share of 1/ε∞ = 0.089 of exact exchange (with ε∞ from HSE06 in our DFT code); the meta-GGA r²SCAN; or the GGA PBEsol. With less exact exchange a trapped carrier tends to spread further. The cell has 216 sites, on r²SCAN's lattice from our DFT code, with the Γ point alone, a cutoff of 400 eV and the PAW files Au, H and Si_GW. The starting structure and the spin came from an earlier search over sites, shapes and spins, in r²SCAN and HSE06 in our DFT code. That state was first relaxed more tightly in HSE06 in that program. HSE06 relaxed it at that spin, aiming at forces under 0.05 eV/Å. Each method was then made self-consistent at that one structure and spin, from HSE06's orbitals. To show the one k-point's error, which is probably smaller in the hybrids, PBEsol was also run on a 2×2×2 Monkhorst–Pack mesh. The contact term includes VASP's perturbative term for the core's polarisation at Au, which VASP finds with a GGA's potential in every method. It leaves out the frozen core's polarisation at Si. No quadrupole coupling is given for Au, as the field gradient there depends too much on the PAW file or on spin–orbit coupling. The calculation is scalar-relativistic, with no spin–orbit coupling, and so has no g shift and no orbital term. It has no vibrations either. Nuclear spins, moments and abundances are from EasySpin's table, after Stone (IAEA INDC(NDS)-0658 and 0650).", "lab_check": "For transition-metal guests' own nuclei, the method missed its check against 28 measured couplings: HSE06's median error in a coupling's size was 39%, with 8 within 30%. DD-PBE0's was 39%, r²SCAN's 51% and PBEsol's 48%. Even the 16 d³ and d⁵ ions of V to Fe, which have little orbital moment, were all too small in size in HSE06, by 30 to 57%. The 5 d⁷ and d⁸ ions of Co, Ni and Cu, whose orbital term is left out, were all too large, by 15 to 216%. For nuclei other than transition-metal guests' own, the method passed its check against 73 measured couplings of 45 centres: HSE06's median error in a coupling's size was 7%, with 65 within 30%. DD-PBE0's was 7%, r²SCAN's 10% and PBEsol's 19%. HSE06's median error in 16 measured quadrupole couplings' sizes was 8%, and 58 of 71 centres had the point group of their source's model. Signs weren't checked, and many of the measured values were read from abstracts or from others' tables. Another 8 measured centres have no finished calculation.", "known_error": "In tests in HSE06 on a few centres, the largest coupling of the atom with the most spin changed by up to 7% in a cell twice as large (5 centres, in SiC, AlN, Si₃N₄ and HfO₂), by up to 3% with a higher cutoff and finer grids (9 centres), and by under 1% when relaxed further (10). In the first two of those tests, weaker couplings changed by up to 11% and 6%. All of those were at the Γ point. For five more centres in smaller cells of InGaZnO₄, In₂O₃ and ZnO, three of them at a mean-value point, the higher cutoff and finer grids changed none by over 4%. In narrower gaps the spin reaches further, and the errors are larger: for Se⁺ in Si, in PBEsol, 512 sites on a mesh changed the nearest Si's coupling by about 20%, and a weaker one by over a factor of two. Each PAW file was tested on a few small radicals or free ions, against all-electron X2C in PySCF in the same functional, with the coupling's operator by our own code. Each isotope below has VASP's error in a for the worst test with s-like spin, and for the worst with pure p or d spin, whose a comes from polarisation alone, where there was such a test. Those errors are percentages of the all-electron HSE06 value, and a positive one lies on the side away from zero. With p or d spin, much of r²SCAN's and PBEsol's difference from HSE06 in a is this error in the core's treatment, so b and the atoms' spins compare the functionals more fairly. The field gradients weren't tested in that way. Quadrupole couplings of B, Zn, Ga, Ge and In may be somewhat off. Searching 61 defects again, with three times the random moves, found a lower state at 7 of their 183 stable charges (4%).", "definitions": "Couplings are for H = S·A·I, with the state's whole spin S, and include the sign of the isotope's magnetic moment. The isotropic part a is the contact term. The axial part b is half of the dipolar principal value of largest size, so an axial tensor has a + 2b along its axis and a − b across it. At g = 2, 28.0 MHz splits a line by 1 mT. Vzz is the electric field gradient's principal value of largest size, and η is |Vxx − Vyy|/|Vzz|. In the methods other than HSE06, b and Vzz are from the principal values whose axes lie nearest to HSE06's. An atom's spin is the net spin, in electrons, of all the space that is nearer to it than to any other atom, so a vacancy's is shared among its neighbours. The parts by angular momentum are those within its PAW sphere, which misses much of a diffuse orbital and can take in some of a neighbour's. Places are in Å from the defect's middle. They and the axes are in the Cartesian frame of the primitive cell below. A small v is a vacancy.", "notes": ["In PBEsol on the mesh a level is partly filled, or a filled one lies above an empty one, so there the state isn't a gapped ground state at this spin."], "structure_in_HSE06": {"in_words": "One Au lies on a 4-fold site of Si, with 1 H at 1.74 Å and 4 Si at 2.37 to 2.60 Å. One H lies between the sites, with 1 Si at 1.66 Å and 1 Au at 1.74 Å. Those two atoms are 1.74 Å apart.", "atoms_as_element_x_y_z_spin": ["Au -0.14 0.61 -0.61 0.15", "H 0.14 -0.61 0.61 0.02", "Si -1.43 -0.99 0.99 0.02", "Si -1.32 2.05 -2.06 0.01", "Si -0.04 -2.30 2.30 0.00", "Si 1.33 2.06 0.80 0.19", "Si 1.33 -0.81 -2.06 0.19", "Si 1.32 -0.79 3.51 0.00", "Si 1.32 -3.51 0.79 0.00", "Si 2.64 0.58 2.11 0.01", "Si 2.64 -2.11 -0.59 0.01"]}, "spin_on_all_atoms_by_element": {"HSE06": {"Au": 0.15, "H": 0.02, "Si": 0.83}, "DD-PBE0": {"Au": 0.14, "H": 0.02, "Si": 0.84}, "r²SCAN": {"Au": 0.15, "H": 0.02, "Si": 0.83}, "PBEsol": {"Au": 0.12, "H": 0.02, "Si": 0.86}, "PBEsol on the mesh": {"Au": 0.14, "H": 0.02, "Si": 0.84}}, "isotopes": {"¹⁹⁷Au": {"I": "3/2", "γ/2π_MHz/T": 0.741, "Q_barn": 0.547, "natural_abundance_percent": 100.0, "tests_on_radicals": {"with pure d spin": {"all_electron_a_in_HSE06_MHz": -179, "VASP's_error_percent": {"HSE06": -9, "PBEsol": 14}}, "with s-like spin": {"all_electron_a_in_HSE06_MHz": 2786, "VASP's_error_percent": {"HSE06": 5, "r²SCAN": 8, "PBEsol": 12}}, "VASP's_error_in_b_in_HSE06_percent": 25}}, "¹H": {"I": "1/2", "γ/2π_MHz/T": 42.577, "natural_abundance_percent": 99.9885, "tests_on_radicals": {"with s-like spin": {"all_electron_a_in_HSE06_MHz": 1440, "VASP's_error_percent": {"HSE06": 0, "r²SCAN": 1, "PBEsol": 0}}}}, "²⁹Si": {"I": "1/2", "γ/2π_MHz/T": -8.465, "natural_abundance_percent": 4.6832, "tests_on_radicals": {"with s-like spin": {"all_electron_a_in_HSE06_MHz": -416, "VASP's_error_percent": {"HSE06": 1, "r²SCAN": -5, "PBEsol": 2}}, "with pure p spin": {"all_electron_a_in_HSE06_MHz": -145, "VASP's_error_percent": {"HSE06": 3, "r²SCAN": -15, "PBEsol": 8}}, "VASP's_error_in_b_in_HSE06_percent": -1}}}, "about_the_shells": "No symmetry was imposed on the runs. The approximate point group has those of the crystal's operations that keep the nearby atoms within 0.07 Å (0.2 Å in a flexible network, if its bonds match), and the main spins and their couplings within 15%, in HSE06 or on a mesh if one was run. Spins and tensors are averaged over it, since the supercell and its k-point often have less symmetry than the defect. Where they split like nuclei by more than that, the group found is too low. A shell is the nuclei of one element that lie about as far from the defect's middle and whose principal values match within about 5% of the largest, by symmetry or by chance. Its values are their mean, and its place, neighbours and axis are those of one of them. Only the defect's own atoms, those with the most spin and the most strongly coupled are given, and none that lies nearly as close to the defect's image in the next cell. The values are for one frozen structure, whose spin can be gathered on fewer atoms than ESR finds. A real centre that hops or tunnels between like distortions shows their average, and one on another of the host's sites may differ.", "approximate_point_group": "Cs", "shells": [{"nucleus": "¹⁹⁷Au", "count": 1, "role": "the defect's own", "place_Å": "-0.14 0.61 -0.61", "from_the_nearest_atom_with_the_most_spin_Å": 2.5, "neighbours": "1 H at 1.74 Å and 4 Si at 2.37 to 2.60 Å", "spin_on_each_atom": {"HSE06": 0.153, "DD-PBE0": 0.141, "r²SCAN": 0.147, "PBEsol": 0.123, "PBEsol on the mesh": 0.137}, "spin_in_its_sphere_in_HSE06": {"s": -0.004, "p": 0.077, "d": 0.03}, "isotropic_a_MHz": {"HSE06": -45.2, "DD-PBE0": -31.0, "r²SCAN": -45.4, "PBEsol": -14.7, "PBEsol on the mesh": -17.1}, "core's_part_of_a_in_HSE06_MHz": -3.23, "axial_b_MHz": {"HSE06": 16.3, "DD-PBE0": 14.4, "r²SCAN": 14.5, "PBEsol": 12.2, "PBEsol on the mesh": 12.0}, "principal_values_in_HSE06_MHz": [-66.9, -56.1, -12.5], "axis_of_b_in_HSE06": "0.00 0.71 0.71"}, {"nucleus": "¹H", "count": 1, "role": "the defect's own", "place_Å": "0.14 -0.61 0.61", "from_the_nearest_atom_with_the_most_spin_Å": 2.93, "neighbours": "1 Si at 1.66 Å and 1 Au at 1.74 Å", "spin_on_each_atom": {"HSE06": 0.021, "DD-PBE0": 0.019, "r²SCAN": 0.019, "PBEsol": 0.016, "PBEsol on the mesh": 0.019}, "spin_in_its_sphere_in_HSE06": {"s": -0.001}, "isotropic_a_MHz": {"HSE06": -5.16, "DD-PBE0": -3.87, "r²SCAN": -3.98, "PBEsol": -2.67, "PBEsol on the mesh": -3.56}, "axial_b_MHz": {"HSE06": -1.15, "DD-PBE0": -1.04, "r²SCAN": -0.97, "PBEsol": -0.89, "PBEsol on the mesh": -0.88}, "principal_values_in_HSE06_MHz": [-7.45, -4.02, -4.0], "axis_of_b_in_HSE06": "1.00 -0.05 0.05"}, {"nucleus": "²⁹Si", "count": 2, "role": "the one with the most spin in HSE06", "place_Å": "1.33 -0.81 -2.06", "neighbours": "3 Si at 2.33 to 2.37 Å and 1 Au at 2.50 Å", "spin_on_each_atom": {"HSE06": 0.185, "DD-PBE0": 0.162, "r²SCAN": 0.171, "PBEsol": 0.133, "PBEsol on the mesh": 0.142}, "spin_in_its_sphere_in_HSE06": {"s": 0.008, "p": 0.072, "d": 0.001}, "isotropic_a_MHz": {"HSE06": -62.8, "DD-PBE0": -52.5, "r²SCAN": -68.6, "PBEsol": -44.4, "PBEsol on the mesh": -53.9}, "axial_b_MHz": {"HSE06": -24.0, "DD-PBE0": -20.9, "r²SCAN": -22.0, "PBEsol": -17.0, "PBEsol on the mesh": -17.6}, "principal_values_in_HSE06_MHz": [-111, -39.8, -37.9], "axis_of_b_in_HSE06": "-0.50 0.62 0.61"}, {"nucleus": "²⁹Si", "count": 2, "place_Å": "1.35 4.70 3.52", "from_the_nearest_atom_with_the_most_spin_Å": 3.79, "neighbours": "4 Si at 2.35 Å", "spin_on_each_atom": {"HSE06": 0.032, "DD-PBE0": 0.031, "r²SCAN": 0.032, "PBEsol": 0.03, "PBEsol on the mesh": 0.03}, "spin_in_its_sphere_in_HSE06": {"s": 0.002, "p": 0.013, "d": 0.001}, "isotropic_a_MHz": {"HSE06": -15.6, "DD-PBE0": -14.6, "r²SCAN": -19.3, "PBEsol": -15.6, "PBEsol on the mesh": -18.1}, "axial_b_MHz": {"HSE06": -4.62, "DD-PBE0": -4.47, "r²SCAN": -4.56, "PBEsol": -4.16, "PBEsol on the mesh": -3.8}, "principal_values_in_HSE06_MHz": [-24.9, -11.4, -10.7], "axis_of_b_in_HSE06": "0.45 0.63 0.63"}, {"nucleus": "²⁹Si", "count": 2, "place_Å": "-2.71 0.60 -3.32", "from_the_nearest_atom_with_the_most_spin_Å": 4.45, "neighbours": "4 Si at 2.35 to 2.37 Å", "spin_on_each_atom": {"HSE06": 0.018, "DD-PBE0": 0.018, "r²SCAN": 0.019, "PBEsol": 0.018, "PBEsol on the mesh": 0.019}, "spin_in_its_sphere_in_HSE06": {"s": 0.001, "p": 0.007}, "isotropic_a_MHz": {"HSE06": -11.1, "DD-PBE0": -9.89, "r²SCAN": -13.0, "PBEsol": -9.29, "PBEsol on the mesh": -12.9}, "axial_b_MHz": {"HSE06": -2.61, "DD-PBE0": -2.62, "r²SCAN": -2.74, "PBEsol": -2.49, "PBEsol on the mesh": -2.48}, "principal_values_in_HSE06_MHz": [-16.3, -8.72, -8.25], "axis_of_b_in_HSE06": "0.47 0.67 0.57"}, {"nucleus": "²⁹Si", "count": 2, "place_Å": "-0.04 -2.17 -3.37", "from_the_nearest_atom_with_the_most_spin_Å": 2.33, "neighbours": "4 Si at 2.33 to 2.36 Å", "spin_on_each_atom": {"HSE06": 0.034, "DD-PBE0": 0.034, "r²SCAN": 0.031, "PBEsol": 0.032, "PBEsol on the mesh": 0.033}, "spin_in_its_sphere_in_HSE06": {"s": 0.001, "p": 0.01, "d": 0.003}, "isotropic_a_MHz": {"HSE06": -5.94, "DD-PBE0": -5.75, "r²SCAN": -9.34, "PBEsol": -6.69, "PBEsol on the mesh": -9.87}, "axial_b_MHz": {"HSE06": -4.13, "DD-PBE0": -3.94, "r²SCAN": -3.86, "PBEsol": -3.56, "PBEsol on the mesh": -3.43}, "principal_values_in_HSE06_MHz": [-14.2, -2.52, -1.1], "axis_of_b_in_HSE06": "0.30 0.68 0.67"}, {"nucleus": "²⁹Si", "count": 2, "place_Å": "4.03 -3.48 -1.95", "from_the_nearest_atom_with_the_most_spin_Å": 3.81, "neighbours": "4 Si at 2.35 to 2.38 Å", "spin_on_each_atom": {"HSE06": 0.016, "DD-PBE0": 0.016, "r²SCAN": 0.017, "PBEsol": 0.015, "PBEsol on the mesh": 0.016}, "spin_in_its_sphere_in_HSE06": {"s": 0.001, "p": 0.007}, "isotropic_a_MHz": {"HSE06": -9.1, "DD-PBE0": -8.09, "r²SCAN": -10.9, "PBEsol": -7.63, "PBEsol on the mesh": -11.6}, "axial_b_MHz": {"HSE06": -2.43, "DD-PBE0": -2.39, "r²SCAN": -2.46, "PBEsol": -2.26, "PBEsol on the mesh": -2.18}, "principal_values_in_HSE06_MHz": [-13.9, -6.79, -6.55], "axis_of_b_in_HSE06": "-0.53 0.62 0.58"}, {"nucleus": "²⁹Si", "count": 2, "place_Å": "4.06 4.68 0.77", "from_the_nearest_atom_with_the_most_spin_Å": 3.79, "neighbours": "4 Si at 2.35 to 2.37 Å", "spin_on_each_atom": {"HSE06": 0.016, "DD-PBE0": 0.016, "r²SCAN": 0.017, "PBEsol": 0.015, "PBEsol on the mesh": 0.016}, "spin_in_its_sphere_in_HSE06": {"s": 0.001, "p": 0.007}, "isotropic_a_MHz": {"HSE06": -8.5, "DD-PBE0": -7.52, "r²SCAN": -10.3, "PBEsol": -7.09, "PBEsol on the mesh": -10.4}, "axial_b_MHz": {"HSE06": -2.44, "DD-PBE0": -2.39, "r²SCAN": -2.46, "PBEsol": -2.25, "PBEsol on the mesh": -2.12}, "principal_values_in_HSE06_MHz": [-13.4, -6.15, -5.97], "axis_of_b_in_HSE06": "0.54 0.62 0.57"}], "agreement_between_methods": {"about": "Each is against HSE06. The overlap is 1 − Σ|s − s′|/Σ(|s| + |s′|) over all atoms, and is 1 where their spins are the same. The counts and the mean are over the shells above that have a principal value of 5 MHz or more in HSE06, and the mean is of the changes' sizes, in the principal value whose axis lies nearest to that of HSE06's largest.", "DD-PBE0": {"overlap_of_the_atoms'_spins": 0.94, "shells_with_the_same_sign_of_a": "8 of 8", "same_strongest_shell": true, "mean_change_in_the_largest_principal_value_percent": 12}, "r²SCAN": {"overlap_of_the_atoms'_spins": 0.95, "shells_with_the_same_sign_of_a": "8 of 8", "same_strongest_shell": true, "mean_change_in_the_largest_principal_value_percent": 12}, "PBEsol": {"overlap_of_the_atoms'_spins": 0.85, "shells_with_the_same_sign_of_a": "8 of 8", "same_strongest_shell": true, "mean_change_in_the_largest_principal_value_percent": 21}}, "host_crystal": {"space_group": "Fd-3m", "primitive_cell_Å": ["0.0000 2.7221 -2.7221", "-2.7221 -2.7221 0.0000", "0.0000 2.7221 2.7221"], "supercell_matrix": [[-3, -6, -3], [-3, 0, 3], [-3, 0, -3]], "nearest_image_Å": 16.3}, "run_times": ["a rough start in PBEsol or PBEsol+U, an HSE06 relaxation, and the couplings in HSE06 and then in the three other methods, and in PBEsol on a mesh, in VASP (217 atoms): 4,473 s on 32 vCPUs (Intel Xeon)."]}